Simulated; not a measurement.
{"formula": "Ca2Pd2ZnAl", "space_group": "Ibam", "property": "electric field gradients and quadrupole couplings", "method": {"name": "r²SCAN", "program": "our DFT code", "known_error": "In our tests on 74 crystals, 83 quadrupole couplings of various elements lay typically 10% from the measured ones, and within 25% four times in five, though small ones can be far off."}, "notes": ["The gradients are for atoms at rest. Vzz is the tensor's principal value of largest size. A coupling is the size of eQVzz/h, for the isotope's tabulated quadrupole moment Q (Stone, IAEA, INDC(NDS)-0833, 2021).", "The gradient at Pd is what is left of large parts that cancel. In our repeats of gradients over 0.3 × 10²¹ V/m² that passed our other checks, our DFT code's and VASP's sizes differed by over a quarter at 3 of 36 sites of Pd and 12 of 55 of Pt."], "caution": "Some of these results are doubtful; see the notes after them.", "structure": {"cell": {"a": 5.941, "b": 14.279, "c": 5.982}, "sites": [["Ca", "8j", 0.2424, 0.1714, 0], ["Pd", "8j", 0.2381, 0.3985, 0], ["Zn", "4a", 0, 0, 0.25], ["Al", "4b", 0.5, 0, 0.25]], "relaxed_in": "r²SCAN", "starting_structure": "a calculated one from the Alexandria database"}, "values": {"sites": {"Ca": {"Vzz_1e21_V_per_m2": 0.9, "asymmetry": 0.12, "isotope": "43Ca", "quadrupole_coupling_size_MHz": 0.887, "highest_NQR_line_MHz": 0.19}, "Pd": {"Vzz_1e21_V_per_m2": 0.71, "asymmetry": 0.8, "isotope": "105Pd", "quadrupole_coupling_size_MHz": 11.3, "highest_NQR_line_MHz": 3.1}, "Zn": {"Vzz_1e21_V_per_m2": 1.38, "asymmetry": 0.21, "isotope": "67Zn", "quadrupole_coupling_size_MHz": 4.07, "highest_NQR_line_MHz": 1.21}, "Al": {"Vzz_1e21_V_per_m2": 0.83, "asymmetry": 0.92, "Vzz_axis": "along a", "isotope": "27Al", "quadrupole_coupling_size_MHz": 2.94, "highest_NQR_line_MHz": 0.788}}}, "ground_state": {"method": "r²SCAN", "program": "our DFT code", "energy_above_hull_meV_per_atom": 55, "magnetic_order": "none"}, "notes_on_the_results": {"notes": ["By Löwdin's projections, Al's p orbital along the axis of Vzz holds 0.82 electrons, and the two across it 0.81 each on average. These counts move charge from anions to cations, so they compare only between sites with like neighbours, and to about 0.03 electron. In our tests an imbalance of under 0.2 electron followed the gradient poorly.", "At Ca, Pd and Zn, a coarser mesh of k-points may change the gradient by up to a quarter, or by 0.04 × 10²¹ V/m² where it is small.", "Where the asymmetry is near 1, Vzz's sign and axis say little."]}, "run_times": {"this_property": ["Our DFT code, r²SCAN single point with electric field gradients, 2 runs (12 atoms): 12 s (432 k-points) and 20 s (864 k-points) on 16 vCPUs (AMD EPYC).", "Our DFT code, r²SCAN single point (12 atoms, 432 k-points): 17 s on 16 vCPUs (AMD EPYC).", "Together these used 13 vCPU-minutes."]}}